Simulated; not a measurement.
{"formula": "KTlSiS3", "space_group": "C2/m", "property": "effective masses", "method": {"name": "r²SCAN+rVV10 without spin–orbit coupling or phonons, as the bare bands' conductivity masses, averaged over each edge's carriers at 300 K", "program": "The DFT code and BoltzTraP2 26.3.1", "known_error": "In our tests against HSE06 with spin–orbit coupling, r²SCAN's mean masses were 8% off for the electrons of 12 semiconductors and 13% off for the holes of nine, which were mostly too light."}, "notes": ["A carrier's mass is the harmonic mean over directions.", "The distance to the next band is the least at one k-point, among the states within 0.1 eV of the edge.", "Spin–orbit coupling on its heavy atoms can change the masses markedly.", "Coordinates of k are in the reciprocal axes of the conventional cell.", "The remaining notes are on the crystal's structure and ground state.", "The gap in r²SCAN+rVV10 is typically 20 to 30% too narrow, by our tests."], "values": {"electron_mass_mₑ": 1.1, "electron_masses_by_direction_mₑ": {"along b": 0.79, "at 6° from [10−1]": 0.85, "at 15° from [101]": 2.6}, "electron_density_of_states_mass_mₑ": 1.4, "effective_density_of_conduction_states_at_300_K_per_cm3": 4.2e+19, "conduction_bottom_at": "zone-boundary point k = (0, 0, 0.5)", "distance_to_the_next_conduction_band_eV": 1.03, "hole_mass_mₑ": 1.0, "hole_masses_by_direction_mₑ": {"along b": 0.45, "at 7° from [10−1]": 2.3, "at 15° from [101]": 2.8}, "hole_density_of_states_mass_mₑ": 2.2, "effective_density_of_valence_states_at_300_K_per_cm3": 8.2e+19, "valence_top_at": "zone-boundary point k = (0.5, 0.5, 0)", "distance_to_the_next_valence_band_eV": 0.21}, "structure": {"cell": {"a": 12.578, "b": 6.612, "c": 9.119, "beta": 123.17}, "sites": [["K", "4i", 0.1998, 0, 0.8186], ["Tl", "4i", 0.3989, 0, 0.607], ["Si", "4i", 0.1124, 0, 0.1798], ["S", "4g", 0, 0.2444, 0], ["S", "4i", 0.1062, 0, 0.4034], ["S", "4i", 0.2948, 0, 0.2269]], "relaxed_in": "r²SCAN+rVV10", "starting_structure": "a calculated one from the Open Quantum Materials Database"}, "ground_state": {"method": "r²SCAN+rVV10", "program": "dft", "energy_above_hull_meV_per_atom": 0, "magnetic_order": "none"}, "run_times": {"this_property": ["r²SCAN+rVV10 single point with band energies, 5 runs (12 atoms, 36 k-points): from 6 s (bands at 57 k-points) to 17 s (bands at 288 k-points) on 16 vCPUs, summing to 53 s.", "BoltzTraP2, band interpolation and Boltzmann transport (12 atoms, 3 bands, 570 irreducible k-points): 4 s on 4 vCPUs (AMD EPYC).", "Together these used 14 vCPU-minutes."]}}